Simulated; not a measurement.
{"formula": "NbZn2Ga", "space_group": "P4/mmm", "property": "relaxed structure and formation energy", "method": {"name": "r²SCAN", "program": "dft", "known_error": "On alloys and other crystals with few anions or none in our tests, it missed measured formation enthalpies by 0.05 eV per atom and volumes by 1.5% on average. Its competing phases and elements may have used one too. Put on one zero, their energies agreed within 0.13 meV per atom in nine of ten, but about one magnetic run in fifty ended in another state."}, "notes": ["A learned potential took the relaxation's first steps, and DFT finished it. No distortion of lower symmetry was looked for, except any that an order of spins or orbitals brings, so the crystal may be unstable against one.", "The hull is built from a list of measured and predicted phases of these elements, in the same method. Most of those were relaxed by a learned potential and then loosely by DFT, which in a few left the potential's cell as it was.", "In our tests the cohesive energies of 22 transition metals missed by 0.4 eV per atom on average, and a compound carries its elements' errors in proportion.", "The states at the Fermi level are averaged over about 0.1 eV.", "The formation energy is relative to bcc Nb, hcp Zn and α-Ga.", "Our list of phases has no other structure of this formula, so none was compared."], "values": {"formation_energy_eV_per_atom": -0.314, "energy_above_hull_meV_per_atom": 0, "cohesive_energy_eV_per_atom": 3.37, "band_gap_eV": 0.0, "states_at_fermi_level_per_eV_per_atom": 0.2, "unenhanced_sommerfeld_coefficient_mJ_per_K2_per_mol_of_atoms": 0.47, "density_g_per_cm3": 8.14, "volume_Å3_per_atom": 14.97, "magnetic_order": "none", "dimensions_of_bonding": 3, "is_polar": false, "nearest_neighbours_Å": {"Nb–Ga": 2.74, "Zn–Zn": 2.74}, "neighbours": {"Nb": "4 Ga at 2.74 Å and 8 Zn at 2.78 Å [cuboctahedron]", "Zn": "4 Zn at 2.74 Å, 4 Nb at 2.78 Å and 4 Ga at 2.78 Å [cuboctahedron]", "Ga": "4 Nb at 2.74 Å and 8 Zn at 2.78 Å [cuboctahedron]"}, "shortest_distances_of_other_pairs_Å": {"Nb–Nb": 3.87, "Ga–Ga": 3.87}, "lowest_mixture_of_other_formulas": [{"formula": "Nb2Zn5Ga", "space_group": "I4/mmm", "share_of_atoms": 0.8, "formation_energy_eV_per_atom": -0.276, "structure_is_from": "our own calculations"}, {"formula": "NbGa3", "space_group": "I4/mmm", "share_of_atoms": 0.2, "formation_energy_eV_per_atom": -0.348, "structure_is_from": "the Materials Project"}], "energy_above_that_mixture_meV_per_atom": -24}, "structure": {"cell": {"a": 3.875, "c": 3.988}, "sites": [["Nb", "1a", 0, 0, 0], ["Zn", "2e", 0, 0.5, 0.5], ["Ga", "1c", 0.5, 0.5, 0]], "relaxed_in": "r²SCAN", "before_relaxation": {"source": "a calculated one from the Open Quantum Materials Database", "space_group": "P4/mmm", "cell": {"a": 3.901, "c": 4.03}, "sites": [["Nb", "1a", 0, 0, 0], ["Zn", "2e", 0, 0.5, 0.5], ["Ga", "1c", 0.5, 0.5, 0]]}}, "notes_on_the_results": {"notes": ["The relaxed crystal is itself among the listed phases, one from OQMD.", "No lower state came from starting with parallel spins."]}, "run_times": {"relaxation_and_ground_state": ["The learned potential PET-MAD, first guess at the structure, which DFT may not use (4 atoms): 13 s on 4 vCPUs (AMD EPYC).", "r²SCAN single point, 4 runs (4 atoms): from 6 s (588 k-points, light settings) to 8 s (588 k-points, spin-polarised, light settings) on 4 vCPUs (AMD EPYC), summing to 29 s.", "r²SCAN relaxation (4 atoms, 588 k-points, 5 steps): 9 s on 4 vCPUs (AMD EPYC).", "r²SCAN relaxation (4 atoms, 3,528 k-points, 4 steps): 10 s on 16 vCPUs (AMD EPYC).", "r²SCAN single point with band energies (4 atoms, 686 k-points, bands at 326 k-points): 8 s on 4 vCPUs (AMD EPYC).", "Together these used 6.6 vCPU-minutes."]}}